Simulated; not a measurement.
{"formula": "NiTa2O6", "space_group": "P321", "property": "dielectric response", "method": {"name": "r²SCAN+U (U = 2.4 eV on Ni) finite displacements for the vibrations and the Born charges, by forces and Berry phases, and HSE06 perturbation theory for the electronic permittivity, at 0 K, in its magnetic order and averaged over that order's domains", "program": "dft", "known_error": "In our tests of this method on magnetic insulators in which HSE06 gave a value, most of them with a U, the electronic permittivity was typically 5% from the measured one (12 crystals, whose mean errors reached 10%), and the static one typically 7% (15, many measured at room temperature, whose mean errors reached 21%)."}, "notes": ["Perturbation theory here doesn't take r²SCAN with spin, so the electronic permittivity is HSE06's, on the same structure.", "The indices and the reflectance, at normal incidence, hold well below the gap and above the vibrations, and the polarisability is by Clausius and Mossotti's relation. A single permittivity is a mean over directions, and the single index and the reflectance follow from the mean electronic permittivity. The principal indices are listed lowest first, and the birefringence is their spread.", "Tensors have x along a and y in the plane of a and b, and a Born tensor is that of the atom at its site's listed position, with a row for each direction of the field. An element's sites are numbered in the structure's order.", "The listed frequencies are harmonic, at Γ and transverse, with each degenerate set given once. Stability away from Γ wasn't calculated.", "The static permittivity is for a cell that keeps its shape, so it leaves out any part from a piezoelectric strain.", "The values leave out spin–orbit coupling.", "The remaining notes are on the crystal's structure and ground state.", "In our tests on oxides of divalent Mn or Ni, the gap in r²SCAN with a U was mostly too narrow, by up to 1.8 eV.", "With spin–orbit coupling a gap in r²SCAN+U is usually too narrow, so it needn't be nearer the real one than the gap without.", "r²SCAN+U can choose the wrong magnetic order, or give one to a crystal that really has none."], "caution": "The crystal's structure or ground state is in some doubt; see the notes after the results.", "values": {"static_permittivity": 34.7, "electronic_permittivity": 4.92, "ionic_permittivity": 29.8, "refractive_index": 2.22, "principal_refractive_indices": [2.185, 2.185, 2.284], "birefringence": 0.099, "reflectance_below_the_gap": 0.143, "electronic_polarisability_Å3_per_formula_unit": 13.3, "static_permittivity_tensor": [[21.8, 0, 0], [0, 21.8, 0], [0, 0, 60.6]], "electronic_permittivity_tensor": [[4.78, 0, 0], [0, 4.78, 0], [0, 0, 5.22]], "born_charges_e": [{"site": "Ni1", "mean": 2.17, "tensor": [[2.21, 0, 0], [0, 2.21, 0], [0, 0, 2.1]]}, {"site": "Ni2", "mean": 2.15, "tensor": [[2.26, 0.09, 0], [-0.09, 2.26, 0], [0, 0, 1.92]]}, {"site": "Ta1", "mean": 7.23, "tensor": [[6.77, 0, 0], [0, 6.69, 0.05], [0, -0.38, 8.24]]}, {"site": "Ta2", "mean": 7.18, "tensor": [[6.47, 0, 0], [0, 7.33, 0.31], [0, -0.44, 7.76]]}, {"site": "O1", "mean": -2.74, "tensor": [[-2.47, 0.62, 1.4], [0.63, -2.74, -1.08], [1.42, -1.45, -3.01]]}, {"site": "O2", "mean": -2.72, "tensor": [[-2.19, -0.68, 1.12], [-0.57, -2.93, 1.2], [1.16, 1.62, -3.04]]}, {"site": "O3", "mean": -2.83, "tensor": [[-2.22, -0.58, -0.92], [-0.41, -3.33, -1.47], [-1.0, -1.75, -2.93]]}], "infrared_active_frequencies_cm-1": [65, 117, 123, 135, 144, 151, 161, 197, 220, 228, 230, 243, 249, 252, 258, 269, 296, 298, 304, 332, 356, 379, 389, 395, 408, 412, 433, 434, 458, 467, 471, 512, 536, 579, 592, 631, 637, 701, 829, 839], "permittivity_that_each_adds": [2.7, 0.04, 0.0, 3.37, 0.23, 0.01, 5.94, 0.02, 1.07, 2.89, 1.75, 0.31, 1.78, 0.08, 0.11, 0.03, 0.04, 3.06, 2.25, 0.0, 0.31, 0.0, 0.0, 0.0, 0.01, 0.12, 0.0, 0.04, 0.02, 0.5, 0.99, 0.42, 0.5, 0.53, 0.28, 0.27, 0.14, 0.01, 0.0, 0.0], "other_optical_frequencies_cm-1": [95, 176, 222, 294, 353, 418, 456, 476, 533, 630, 679, 887], "highest_polar_longitudinal_frequency_cm-1": 847}, "measured": ["Measured on NiTa2O6 (P42/mnm): static permittivity 25 (ceramic, at microwave frequencies).", "Measured on NiTa2O6 (P42/mnm): static permittivity 25 (ceramic, at microwave frequency)."], "structure": {"cell": {"a": 8.646, "c": 4.571}, "sites": [["Ni", "1a", 0, 0, 0], ["Ni", "2d", "1/3", "2/3", 0.4952], ["Ta", "3e", 0.6376, 0, 0], ["Ta", "3f", 0.3034, 0, 0.5], ["O", "6g", 0.1021, 0.5427, 0.7385], ["O", "6g", 0.1103, 0.8796, 0.7643], ["O", "6g", 0.2118, 0.7793, 0.2572]], "relaxed_in": "r²SCAN+U (U = 2.4 eV on Ni)", "starting_structure": "a calculated one from the Alexandria database"}, "ground_state": {"method": "r²SCAN+U", "program": "dft", "energy_above_hull_meV_per_atom": 0, "magnetic_order": "ferrimagnetic", "kind_of_order_is_decided_in_this_method": false}, "notes_on_the_results": {"notes": ["Of the 29.8 that the ions add to the mean permittivity, 5.94 comes from the vibration at 161 cm⁻¹ (kinetic energy 38% Ta, 32% O and 31% Ni), 3.37 from that at 135 cm⁻¹ (50% Ni, 34% Ta and 15% O) and 3.06 from that at 298 cm⁻¹ (77% O and 16% Ni). The lowest vibration that adds 0.1 or more is at 65 cm⁻¹ (96% Ta), and adds 2.70. The polar vibrations' mean frequency, weighted by what each adds and taken over inverse squares, is 152 cm⁻¹.", "The lowest optical vibration's kinetic energy is 96% Ta, and the highest one's 99% O.", "For comparison, the crystal was relaxed again and calculated wholly in PBEsol, with a U of 6.2 eV on Ni. Its volume there is 0.2% smaller. That gives a mean electronic permittivity of 5.80 and a static one of 35.7, with the lowest vibration at 64 cm⁻¹. That relaxation, and any run in PBEsol with phonons or Berry phases, count in this record's times, but not in its values.", "The remaining notes are on the crystal's structure and ground state.", "The magnetic order is undecided, since the lowest states are too close to rank with confidence.", "The gap depends on the order: in r²SCAN+U and on the same k-points, another state, with opposed spins and no net moment, has a gap that is 0.12 eV wider."]}, "run_times": {"this_property": ["r²SCAN+U finite-difference Γ-point phonons with their ground state (27 atoms, 36 k-points, spin-polarised): 34 min on 16 vCPUs (AMD EPYC).", "r²SCAN+U single point with Berry-phase polarisation, 55 runs (27 atoms, 45 k-points, spin-polarised): 85 s to 2.9 min each on 16 vCPUs (AMD EPYC), summing to 2.0 h.", "HSE06 single point (27 atoms, 16 k-points, spin-polarised): 70 s on 16 vCPUs (AMD EPYC).", "HSE06 DFPT permittivity and Born charges with their ground state (27 atoms, 16 k-points, spin-polarised): 11 min on 32 vCPUs (AMD EPYC).", "PBEsol+U single point (27 atoms, 36 k-points, spin-polarised): 42 s on 4 vCPUs (AMD EPYC).", "PBEsol+U single point (27 atoms, 180 k-points, spin-polarised): 50 s on 16 vCPUs (AMD EPYC).", "PBEsol+U relaxation (27 atoms, 36 k-points, spin-polarised, 5 steps): 19 s on 16 vCPUs (AMD EPYC).", "PBEsol+U single point with band energies, 3 runs (27 atoms, 180 k-points, spin-polarised): from 42 s (bands at 38 k-points) to 50 s (bands at 61 k-points) on 16 vCPUs (AMD EPYC), summing to 2.3 min.", "PBEsol+U DFPT Γ-point phonons, permittivity and Born charges with their ground state (27 atoms, 36 k-points, 6×6×6 k-mesh for the field's response in a reduced basis, spin-polarised): 24 min on 32 vCPUs (AMD EPYC).", "Together these used 61 vCPU-hours."]}}